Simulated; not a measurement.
{"formula": "C34H32N2S2", "space_group": "P-1", "property": "relaxed structure and formation energy", "method": {"name": "r²SCAN+rVV10", "program": "dft", "known_error": "On molecular and organic crystals with hydrogen in our tests, none with a Hubbard U, it put 14 formation energies 0.1 eV per atom below their measured enthalpies, and made volumes 5% too small, on average. Its competing phases and elements may have used any of our builds. Put on one zero, their energies agreed within 0.13 meV per atom in nine of ten, but about one magnetic run in fifty ended in another state."}, "notes": ["The hull is built from a list of measured and predicted phases of these elements, in the same method. Most of those were relaxed by a learned potential and then loosely by DFT, which in a few left the potential's cell as it was.", "The formation energy leaves out zero-point energy, which matters with so much hydrogen.", "The cohesive energy is relative to free atoms, and not to free molecules.", "An organic compound can lie far above the hull and still keep, since its bonds change only over high barriers.", "The groups are judged by their atoms' distances, and leave out bonds to metals.", "A label such as C1 counts that element's sites, in the structure's order.", "The formation energy is relative to graphite, H₂ molecules, N₂ molecules and orthorhombic S₈.", "Our list of phases has no other structure of this formula, so none was compared."], "caution": "Some of these results are doubtful; see the notes after them.", "values": {"formation_energy_eV_per_atom": 0.036, "energy_above_hull_meV_per_atom": 207, "cohesive_energy_eV_per_atom": 5.0, "band_gap_eV": 1.93, "gap_is_direct": true, "least_direct_gap_eV": 1.93, "density_g_per_cm3": 1.34, "volume_Å3_per_atom": 9.42, "magnetic_order": "none", "covalent_groups_of_non_metals_per_formula_unit": {"C34H32N2S2": 1}, "dimensions_of_bonding": 0, "is_polar": false, "nearest_neighbours_Å": {"C–H": 1.08, "C–C": 1.22, "C–N": 1.43, "C–S": 1.74}, "neighbours": {"C1 and C12": "3 C at 1.40 to 1.43 Å", "C2": "2 C at 1.39 and 1.41 Å and 1 N at 1.43 Å", "C3, C11, C13, C14, C15 and C16": "1 H at 1.08 Å and 2 C at 1.38 to 1.42 Å (C–C–C 114 to 121°)", "C4 and C6": "2 C at 1.38 to 1.43 Å (124 to 126° apart) and 1 S at 1.74 to 1.76 Å", "C5 and C10": "2 H at 1.09 to 1.10 Å (107° apart), 1 N at 1.47 Å and 1 C at 1.52 Å (N–C–C 111 to 112°)", "C7 and C9": "2 C (1 at 1.22 and 1 at 1.40 to 1.41 Å) (177 to 178° apart)", "C8 and C17": "3 H at 1.09 Å and 1 C at 1.52 Å", "H1, H2, H3, H4, H5, H6, H7, H8, H9, H10, H11, H12, H13, H14, H15 and H16": "1 C at 1.08 to 1.10 Å", "N": "3 C (1 at 1.43 and 2 at 1.47 Å)", "S": "2 C at 1.74 and 1.76 Å (91° apart)"}, "lowest_mixture_of_other_formulas": [{"formula": "CH4", "space_group": "I-43m", "share_of_atoms": 0.429, "formation_energy_eV_per_atom": -0.258, "structure_is_from": "the Materials Project"}, {"formula": "C", "share_of_atoms": 0.4}, {"formula": "(NH4)2S", "space_group": "Fm-3m", "share_of_atoms": 0.118, "formation_energy_eV_per_atom": -0.377, "structure_is_from": "OQMD"}, {"formula": "(NH4)2S5", "space_group": "P2_1/c", "share_of_atoms": 0.054, "formation_energy_eV_per_atom": -0.3, "structure_is_from": "the Materials Project"}], "energy_above_that_mixture_meV_per_atom": 207}, "structure": {"cell": {"a": 7.536, "b": 9.48, "c": 9.648, "alpha": 84.47, "beta": 75.62, "gamma": 81.89}, "sites": [["C", "2i", 0.0258, 0.3558, 0.0503], ["C", "2i", 0.0455, 0.6119, 0.0726], ["C", "2i", 0.0633, 0.2212, 0.1227], ["C", "2i", 0.0695, 0.4689, 0.1189], ["C", "2i", 0.0803, 0.1927, 0.7741], ["C", "2i", 0.1317, 0.2296, 0.2407], ["C", "2i", 0.1799, 0.1148, 0.3316], ["C", "2i", 0.2105, 0.2819, 0.6676], ["C", "2i", 0.2216, 0.0107, 0.4063], ["C", "2i", 0.2396, 0.796, 0.0792], ["C", "2i", 0.2511, 0.7513, 0.4538], ["C", "2i", 0.2728, 0.8875, 0.489], ["C", "2i", 0.3048, 0.6307, 0.5336], ["C", "2i", 0.3492, 0.8981, 0.6058], ["C", "2i", 0.3803, 0.6425, 0.6492], ["C", "2i", 0.4023, 0.7766, 0.6845], ["C", "2i", 0.4215, 0.6992, 0.0505], ["H", "2i", 0.0338, 0.1153, 0.718], ["H", "2i", 0.0396, 0.1201, 0.0921], ["H", "2i", 0.153, 0.1307, 0.8507], ["H", "2i", 0.1401, 0.3377, 0.5883], ["H", "2i", 0.1923, 0.7399, 0.3644], ["H", "2i", 0.2178, 0.852, 0.9781], ["H", "2i", 0.2447, 0.8781, 0.1499], ["H", "2i", 0.256, 0.3612, 0.7216], ["H", "2i", 0.2878, 0.5268, 0.5049], ["H", "2i", 0.3333, 0.2167, 0.611], ["H", "2i", 0.3693, 1.0018, 0.6327], ["H", "2i", 0.4235, 0.5478, 0.7107], ["H", "2i", 0.421, 0.6158, 0.9799], ["H", "2i", 0.4473, 0.6476, 0.1511], ["H", "2i", 0.4637, 0.7867, 0.7726], ["H", "2i", 0.4642, 0.2398, 1.0005], ["N", "2i", 0.0854, 0.7169, 0.1535], ["S", "2i", 0.1546, 0.4061, 0.2677]], "relaxed_in": "r²SCAN+rVV10", "before_relaxation": {"source": "a measured one from the Crystallography Open Database", "space_group": "P-1", "cell": {"a": 7.615, "b": 9.543, "c": 10.259, "alpha": 83.05, "beta": 77.14, "gamma": 81.41}, "sites": [["C", "2i", 0.0272, 0.3565, 0.0494], ["C", "2i", 0.043, 0.6109, 0.0689], ["C", "2i", 0.0664, 0.2187, 0.1199], ["C", "2i", 0.068, 0.4672, 0.1145], ["C", "2i", 0.0773, 0.1919, 0.7937], ["C", "2i", 0.1323, 0.229, 0.2321], ["C", "2i", 0.1823, 0.1113, 0.3228], ["C", "2i", 0.2139, 0.2759, 0.6985], ["C", "2i", 0.2208, 0.0096, 0.3944], ["C", "2i", 0.2362, 0.792, 0.0756], ["C", "2i", 0.2492, 0.7502, 0.4491], ["C", "2i", 0.2697, 0.8849, 0.4789], ["C", "2i", 0.299, 0.631, 0.5291], ["C", "2i", 0.34, 0.8963, 0.5904], ["C", "2i", 0.3684, 0.6446, 0.6398], ["C", "2i", 0.3898, 0.7754, 0.6697], ["C", "2i", 0.4113, 0.6943, 0.047], ["H", "2i", 0.0407, 0.1238, 0.7453], ["H", "2i", 0.0491, 0.1332, 0.0925], ["H", "2i", 0.1334, 0.1394, 0.8641], ["H", "2i", 0.1589, 0.3274, 0.6284], ["H", "2i", 0.2018, 0.7409, 0.3749], ["H", "2i", 0.2097, 0.8396, 0.9918], ["H", "2i", 0.2489, 0.8642, 0.1306], ["H", "2i", 0.2526, 0.3417, 0.7467], ["H", "2i", 0.2858, 0.5413, 0.5086], ["H", "2i", 0.3169, 0.2119, 0.66], ["H", "2i", 0.3537, 0.9855, 0.6118], ["H", "2i", 0.4008, 0.5639, 0.6942], ["H", "2i", 0.4025, 0.6277, 0.9864], ["H", "2i", 0.4347, 0.6436, 0.1293], ["H", "2i", 0.4381, 0.7835, 0.7438], ["H", "2i", 0.4912, 0.2508, 0.9931], ["N", "2i", 0.0843, 0.7138, 0.1456], ["S", "2i", 0.1529, 0.4033, 0.2571]]}}, "measured": ["Measured at an unlisted temperature: a = 7.615 Å, b = 9.543 Å, c = 10.259 Å, α = 83.05°, β = 77.14° and γ = 81.41° (Wen et al., RSC Adv., 2014; COD 7219161). The relaxed volume is 7.8% smaller. In the measured cell, the relaxed fractional coordinates put the farthest atom 0.49 Å from its measured place."], "notes_on_the_results": {"notes": ["DFT reaches this structure both by itself and after a learned potential has taken the relaxation's first steps. No distortion of lower symmetry was looked for, except any that an order of spins or orbitals brings, so the crystal may be unstable against one.", "Its volume ends 8% smaller than in the measured structure from which it began. The calculation leaves out thermal and zero-point expansion.", "The strongest bonds, judged by their lengths, form separate C₃₄H₃₂N₂S₂ groups, and the shortest contact between those is H–H at 2.01 Å. Between atoms other than H it is C–C at 3.35 Å.", "No moments survive from a start with parallel spins.", "The band gap is direct, at the zone-boundary point k = (0, 0.5, 0). The valence bands are as high at the zone-boundary point k = (0, 0, 0.5), to within 0.01 eV. The conduction bands are as low at the zone-boundary point k = (0.5, 0.5, 0), to within 0.01 eV. Here k is in the reciprocal axes of the conventional cell.", "In our tests on crystals of molecules, so narrow a gap in r²SCAN+rVV10 was typically 25 to 40% narrower than HSE06's, which may itself be too narrow."]}, "run_times": {"relaxation_and_ground_state": ["The learned potential PET-MAD, first guess at the structure, which DFT may not use (70 atoms): 28 s on 4 vCPUs (Intel Xeon).", "r²SCAN+rVV10 single point, 2 runs (70 atoms, 12 k-points, spin-polarised): 15 to 16 s each on 16 vCPUs.", "r²SCAN+rVV10 relaxation, 5 runs (70 atoms): from 10 s (12 k-points, 2 steps) to 48 s (60 k-points, 3 steps) on 16 vCPUs, summing to 2.3 min.", "r²SCAN+rVV10 single point with band energies, 2 runs (70 atoms, 18 k-points): 26 s (bands at 104 k-points) and 77 s (bands at 94 k-points) on 16 vCPUs.", "Together these used 74 vCPU-minutes."]}}